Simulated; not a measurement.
{"formula": "HAsO3", "space_group": "P2_1/c", "property": "Bader charges", "method": {"name": "r²SCAN+rVV10, with Bader's analysis of the density", "program": "our DFT code", "known_error": "In our tests on over 100 crystals, our DFT code's and VASP's mean charges of an element differed by 0.01 e in the median, and by about 0.3 e at most, in perchlorates, where our DFT code's match a calculation with all the electrons."}, "notes": ["A Bader charge is not an oxidation state: in a salt it's usually smaller, and in an alloy it also counts how the atoms share the space.", "Our own script averages the atoms' charges, and gives any maximum of the density on a bond between two like atoms of a non-metal or metalloid to those atoms.", "The remaining notes are on the crystal's structure and ground state.", "The gap in r²SCAN+rVV10 is typically 20 to 30% too narrow, by our tests."], "structure": {"cell": {"a": 6.104, "b": 8.129, "c": 5.019, "beta": 111.29}, "sites": [["H", "4e", 0.1501, 0.0736, 0.2473], ["As", "4e", 0.2553, 0.6881, 0.9087], ["O", "4e", 0.0592, 0.6974, 0.5177], ["O", "4e", 0.2437, 0.0213, 0.4306], ["O", "4e", 0.4455, 0.7044, 0.2854]], "relaxed_in": "r²SCAN+rVV10", "starting_structure": "a calculated one from the Alexandria database"}, "values": {"mean_charges_e": {"H": 0.65, "As": 2.84, "O": -1.16}, "mean_basin_volumes_Å3": {"H": 1.7, "As": 7.0, "O": 15.9}}, "ground_state": {"method": "r²SCAN+rVV10", "program": "our DFT code", "energy_above_hull_meV_per_atom": 35, "magnetic_order": "none"}, "notes_on_the_results": {"notes": ["The basins leave out 3% of the cell, where the density is under 0.001 electrons per bohr³."]}, "run_times": {"this_property": ["Our DFT code, r²SCAN+rVV10 single point with Bader charges (20 atoms, 168 k-points): 18 s on 16 vCPUs (Intel Xeon)."]}}